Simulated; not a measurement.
{"formula": "EuCuP", "space_group": "P6_3/mmc", "property": "surface energy and work function", "of": {"face": "(1 0 -1 1)", "terminations": ["Eu, with Cu at 0.27 Å beneath it as cut", "Cu, with P at 1.07 Å beneath it as cut"]}, "method": {"name": "r²SCAN on a slab", "program": "dft", "known_error": "In our r²SCAN tests on four faces of Fe and Ni, work functions were 0.25 to 1.0 eV too low, and Fe's mean surface energy matched measurement; other magnets' are untested."}, "notes": ["The slab was started in the crystal's magnetic order, and no other was tried at the face.", "The surface stress is rough: in our test on one face of a metal, it went from 0.8 to 1.9 N/m with the mesh and the thickness.", "The moments are sizes, for each element's outermost atoms, however deep those lie. Each is within a sphere whose radius is about 0.4 of its atom's shortest bond, so a change in that bond at the face changes the value by that alone.", "The cut breaks 19.3 Eu–Cu (3.11 Å), 13.8 Eu–P (3.11 Å) and 5.5 Cu–P (2.33 Å) bonds per nm², for the two new faces together.", "The slab's two sides differ, so its energy and stress are their means, and any pair of numbers is in the order of the terminations.", "The slab is bare and stoichiometric. A learned potential (PET-OMat) chose its cut and starting positions, from which r²SCAN relaxed it, with its middle held. A reconstruction may have been missed, and no other thickness was tried.", "The remaining notes are on the crystal's structure and ground state.", "r²SCAN puts Eu's filled 4f levels too high, which narrows the gap of a compound of divalent Eu or closes it, and its volume can be 5% too small.", "r²SCAN can choose the wrong magnetic order in a metal."], "structure": {"cell": {"a": 4.032, "c": 8.267}, "sites": [["Eu", "2a", 0, 0, 0], ["Cu", "2c", "1/3", "2/3", 0.25], ["P", "2d", "1/3", "2/3", 0.75]], "relaxed_in": "r²SCAN", "starting_structure": "a calculated one from the Materials Project", "slab": {"atoms": 24, "thickness_A": 12.9, "surface_cell": {"a": 4.03, "b": 9.2, "gamma": 77.3}}}, "values": {"mean_surface_energy_J_per_m2": 1.15, "work_function_eV": [2.54, 3.67], "mean_tensile_surface_stress_averaged_over_directions_N_per_m": 0.2, "outer_atoms_move_out_from_slab_middle_A": [{"Eu": -0.14}, {"Cu": -0.24}], "moment_within_spheres_of_topmost_atoms_μB": [{"Eu": 6.93}, {"Eu": 6.7}], "their_moment_within_spheres_in_the_crystal_μB": [{"Eu": 6.79}, {"Eu": 6.79}]}, "ground_state": {"method": "r²SCAN", "program": "dft", "energy_above_hull_meV_per_atom": 0, "magnetic_order": "ferromagnetic"}, "notes_on_the_results": {"notes": ["Another cut of this face gives 1.11 J/m²."]}, "run_times": {"this_property": ["The learned potential PET-OMat, first guess at the structure, which DFT may not use (6 atoms): 8 s on 4 vCPUs (AMD EPYC).", "The learned potential PET-OMat, screening and relaxations of candidate slabs, 3 runs (at most 96 atoms): from 22 s (1 face) to 3.1 min (13 faces) on 16 vCPUs (AMD EPYC), summing to 4.3 min.", "r²SCAN relaxation in a fixed cell, 4 runs (spin-polarised, cell with vacuum): from 73 s (24 atoms, 54 k-points, 4 steps) to 3.2 min (24 atoms, 36 k-points, 5 steps) on 16 vCPUs (AMD EPYC), summing to 8.7 min.", "r²SCAN single point, 6 runs (spin-polarised): from 46 s (12 atoms, 896 k-points) to 4.3 min (48 atoms, 42 k-points, cell with vacuum) on 16 vCPUs, summing to 13 min.", "r²SCAN single point, 2 runs (6 atoms, spin-polarised): 3.2 min (1,764 k-points) and 3.2 min (1,750 k-points) on 4 vCPUs (AMD EPYC).", "Together these used 7.4 vCPU-hours.", "These runs were for 4 cuts of its faces together."]}}